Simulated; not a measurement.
{"formula": "FeB4", "space_group": "Immm", "property": "orbital make-up of the electronic states", "method": {"name": "r²SCAN, with Löwdin's projections of the states", "program": "our DFT code", "known_error": "In our tests on 61 crystals, our DFT code and VASP agreed within 0.05 eV on a centre and 1 point on a share nine times in ten, but another choice of orbitals often changes a share by 10 to 60% of itself, and typically moves a centre by 0.1 eV, or by 0.3 for an early metal's d and 0.7 for a metal's p."}, "notes": ["Our DFT code projects the states on free atoms' orbitals, made orthogonal by Löwdin's method, and our own script averages over energy, so counts and shares are approximate.", "A shell's centre is the mean energy of the middle 80% of its filled states, over all its element's atoms, and its marks are the means around their 10% and 90% points. Its count includes its share of the bonds, so a formally empty shell has one too.", "Energies are from the Fermi level, and states are counted down to −12 eV, or −17 for B 2p. A shell may have gaps between its marks, so its centre is a mean and needn't be a level. Weight in a distant band can pull a mark far out, and the centre too.", "Densities of states are of both spins, and are converged to about 5%, except beside narrow peaks and in dips. Those at the Fermi level are averaged over about 0.1 eV, so beside a steep edge they take in its tail.", "The rest of the states lies in shells that aren't named, such as most elements' outer s, or in no orbital, as between the atoms. Most metals' empty p shells aren't projected on, so their neighbours' counts and shares take in part of that weight.", "The remaining notes are on the crystal's structure and ground state.", "r²SCAN puts the magnetic metals Cr, Fe and Co too low in energy beside many of their compounds, so one that has been made can seem unstable, most of all where that element is among its competing phases."], "caution": "The crystal's structure or ground state is in some doubt; see the notes after the results.", "structure": {"cell": {"a": 3.038, "b": 4.515, "c": 5.257}, "sites": [["Fe", "2a", 0, 0, 0], ["B", "8l", 0, 0.2115, 0.3406]], "relaxed_in": "r²SCAN", "starting_structure": "a calculated one from the Alexandria database"}, "values": {"filled_shells": {"Fe 3d": {"electrons_per_atom": 6.8, "centre_eV": -3.82, "lower_mark_eV": -7.4, "upper_mark_eV": -1.5}, "B 2p": {"electrons_per_atom": 2.4, "centre_eV": -6.91, "lower_mark_eV": -12.2, "upper_mark_eV": -3.2}}, "states_at_the_fermi_level_per_eV_per_atom": 0.15, "mean_states_per_eV_per_atom_in_ranges_from_the_fermi_level": {"−1.5 to 0 eV": 0.11, "−0.3 to 0 eV": 0.11, "0 to 0.3 eV": 0.31, "0 to 1.5 eV": 0.52}, "shares_at_the_fermi_level_percent": {"B 2p": 52, "Fe 3d": 44, "the rest": 4}, "states_at_the_fermi_level_per_eV_per_atom_of_its_element": {"Fe 3d": 0.34, "B 2p": 0.098}}, "ground_state": {"method": "r²SCAN", "program": "our DFT code", "energy_above_hull_meV_per_atom": 40, "magnetic_order": "none"}, "notes_on_the_results": {"notes": ["Within 1.5 eV of the Fermi level the density of states, per eV and atom and averaged over about 0.1 eV, is highest (0.71) at +0.40 eV. Within 1.5 eV of the Fermi level it is lowest (0.061) at −0.55 eV.", "The remaining notes are on the crystal's structure and ground state.", "Another structure of this formula, a measured one (COD 1512396) in space group Pnnm, lies 26 meV per atom below the crystal."]}, "run_times": {"this_property": ["Our DFT code, r²SCAN single point with density of states (5 atoms, 13×13×13 k-mesh, 25×25×25 k-mesh for the density of states): 11 s on 16 vCPUs (AMD EPYC)."]}}